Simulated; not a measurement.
{"material": "Ru(0001) on K-ended KMgF₃(001) (cubic perovskite structure)", "family": "metal films on oxides and halides", "design": {"metal": "Ru(0001)", "substrate": "KMgF3(001):K"}, "interface": "Ru(0001) on K-ended KMgF₃(001) (cubic perovskite structure)", "metal_structure": "hcp", "model": "A clean film on a clean face, at 0 K. It is strained to a common cell with at least six of its atoms to a layer, and never to a smaller one or a multiple of that, even where the two lattices match, so it usually meets the face at many different sites. The work of adhesion is the work to part them, or twice the metal's surface energy if that is less. The contact angle follows from it by the Young–Dupré equation.", "method": "r²SCAN+rVV10 with PAW, in the DFT code. The learned potential PET-MAD searched for the face's reconstruction and the film's placing, and DFT relaxed the lowest that it found, with the ceramic's lower half held and the film's outer layers rigid. There is no dipole correction. Each material's crystal, the ceramic's surface energy and the metal's were calculated once beforehand, and aren't among this design's timed runs. The crystals are from the DFT code, and a surface energy whose method isn't given above is from the DFT code.", "check_against_measurements": {"summary": "The work of adhesion was compared with published wetting, mostly read at second hand (Harding 1970, Ogino 1973, Li 1992, Gladkikh 2015, and others). Nearly all is of liquid drops, whose works were divided by 0.78, the median ratio of the liquids' measured tensions to the calculated surface energies. On 46 pairs, changes were 0.73 J/m² off, against 0.84 for predicting none, but changes of substrate alone were no better than predicting none, and Fe, Co and Ni on silica came out about 1 J/m² too low. So the least change is supported only for a change of metal. A single contact angle, fitted to all pairs, does better, at 0.60. Pairs that reacted in the laboratory were left out, though some are allowed here, such as Ti on MgO. The angle was not scored, and the height and the barrier are unchecked. Three pairs that were found later, on Y₂O₃ and BaTiO₃, were missed by 0.4 to 0.6 J/m², and leave those figures nearly as they are. Only 16 of the listed crystals were compared, so the rest are unchecked, as are films of Sb, Bi and compounds.", "properties": {"work of adhesion": {"bar": "missed, with an error in a change of 0.73 J/m² where at most 0.45 was allowed, and 73% of signs right where 80% were needed", "least_change_taken_as_resolved": "0.8 J/m²"}}, "failed": {"a work of adhesion's change between two substrates": "an error in a change of 0.68 J/m², against a bar of 0.45 and 0.60 for predicting no change"}}, "warnings": ["This face's ending names its highest atoms, or an ionic crystal's highest cation, which needn't make up its whole outer plane."], "work_of_adhesion_J_per_m2": 0.35, "work_to_part_J_per_m2": 0.35, "work_to_part_before_sides_relax_J_per_m2": 0.37, "work_to_part_by_PET_MAD_J_per_m2": 0.14, "given_back_as_sides_relax_J_per_m2": {"film": 0.01, "ceramic": 0.01}, "contact_angle_degrees": 153, "metal_surface_energy_J_per_m2": 3.24, "ceramic_surface_energy_mean_of_both_faces_J_per_m2": 0.71, "first_layer_above_highest_ceramic_atom_angstrom": 3.05, "first_layer_to_nearest_ceramic_atom": {"Ru–K": {"least_angstrom": 3.24, "mean_angstrom": 3.62, "film_atoms": 12, "film_atoms_near_the_least": 7, "near_means_within_angstrom": 0.35}, "Ru–F": {"least_angstrom": 2.99, "mean_angstrom": 3.48, "film_atoms": 12, "film_atoms_near_the_least": 3, "near_means_within_angstrom": 0.35}, "Ru–Mg": {"least_angstrom": 5.0, "mean_angstrom": 5.32, "film_atoms": 12, "film_atoms_near_the_least": 7, "near_means_within_angstrom": 0.35}}, "in_the_top_angstrom_of_a_cell_of_the_bare_face": "1 F and 1 K", "area_angstrom2": 78.5, "film_principal_strains": [0.0393, 0.0001], "angle_as_laid_between_film_shortest_in_plane_bond_and_face_shortest_repeat_degrees": 14.0, "k_mesh": [5, 2, 1], "electron_barrier_with_HSE06_edges_eV": 5.29, "ceramic_HSE06_gap_on_its_mesh_eV": 9.71, "barrier_range_over_the_middle_atoms_eV": 0.11, "barrier_definition": "The bulk's HSE06 conduction edge, lined up on the electrostatic potential at the slab's middle atoms, less the slab's r²SCAN+rVV10 Fermi level. The range is the span of those atoms' line-ups. That span is between single sites of a thin, relaxed slab, and isn't the mean's error. In 173 test designs the innermost atoms alone moved the mean by at most about 0.25 eV.", "crystals": ["KMgF₃ is indexed in Pm-3m, with a = 3.962 Å, as DFT relaxed it. It started from the Crystallography Open Database's entry 9006966, which PET-MAD relaxed first."], "structure_relaxed_by_PET_MAD": {"cell_angstrom": [[3.962, 3.962, 0.0], [-11.886, 7.924, 0.0], [0.0, 0.0, 30.687]], "elements": ["K", "K", "K", "K", "K", "F", "F", "F", "F", "F", "Mg", "Mg", "Mg", "Mg", "Mg", "F", "F", "F", "F", "F", "F", "F", "F", "F", "F", "K", "K", "K", "K", "K", "F", "F", "F", "F", "F", "Mg", "Mg", "Mg", "Mg", "Mg", "F", "F", "F", "F", "F", "F", "F", "F", "F", "F", "K", "K", "K", "K", "K", "F", "F", "F", "F", "F", "Mg", "Mg", "Mg", "Mg", "Mg", "F", "F", "F", "F", "F", "F", "F", "F", "F", "F", "Ru", "Ru", "Ru", "Ru", "Ru", "Ru", "Ru", "Ru", "Ru", "Ru", "Ru", "Ru", "Ru", "Ru", "Ru", "Ru", "Ru", "Ru", "Ru", "Ru", "Ru", "Ru", "Ru", "Ru", "Ru", "Ru", "Ru", "Ru", "Ru", "Ru", "Ru", "Ru", "Ru", "Ru", "Ru", "Ru", "Ru", "Ru", "Ru", "Ru", "Ru", "Ru", "Ru", "Ru", "Ru", "Ru", "Ru", "Ru"], "positions_angstrom": [[-7.919, 7.927, 15.457], [-3.958, 3.961, 15.443], [-3.96, 7.931, 15.462], [-11.885, 7.924, 15.444], [0.003, 3.959, 15.484], [-5.928, 5.938, 15.494], [-1.976, 1.986, 15.514], [-1.983, 5.954, 15.494], [-5.952, 9.923, 15.49], [1.997, 1.974, 15.493], [-5.938, 5.945, 13.521], [-1.978, 1.983, 13.533], [-1.978, 5.945, 13.525], [-5.942, 9.91, 13.519], [1.983, 1.983, 13.523], [-7.921, 5.945, 13.498], [0.004, 5.942, 13.507], [-3.959, 5.944, 13.488], [-7.923, 9.907, 13.485], [0.001, 1.983, 13.508], [-5.94, 7.926, 13.499], [-1.978, 3.962, 13.508], [-1.978, 7.926, 13.49], [-9.904, 7.927, 13.486], [1.981, 3.965, 13.51], [-7.921, 7.923, 11.524], [-3.959, 3.96, 11.528], [-3.96, 7.924, 11.525], [0.0, 0.001, 11.526], [0.002, 3.962, 11.528], [-5.944, 5.946, 11.516], [-1.98, 1.981, 11.522], [-1.975, 5.939, 11.517], [-5.94, 9.904, 11.514], [1.975, 1.988, 11.516], [-5.943, 5.943, 9.528], [-1.981, 1.981, 9.528], [-1.981, 5.943, 9.528], [-5.943, 9.905, 9.528], [1.981, 1.981, 9.528], [-7.924, 5.943, 9.528], [0.0, 5.943, 9.528], [-3.962, 5.943, 9.528], [-7.924, 9.905, 9.528], [0.0, 1.981, 9.528], [-5.943, 7.924, 9.528], [-1.981, 3.962, 9.528], [-5.943, 3.962, 9.528], [-9.905, 7.924, 9.528], [1.981, 3.962, 9.528], [-7.924, 7.924, 7.5], [-3.962, 3.962, 7.5], [-3.962, 7.924, 7.5], [0.0, 0.0, 7.5], [0.0, 3.962, 7.5], [-5.943, 5.943, 7.549], [-1.981, 1.981, 7.549], [-1.981, 5.943, 7.549], [-5.943, 9.905, 7.549], [-9.905, 9.905, 7.549], [-5.943, 5.943, 5.614], [-1.981, 1.981, 5.614], [-1.981, 5.943, 5.614], [-5.943, 9.905, 5.614], [-9.905, 9.905, 5.614], [-7.924, 5.943, 5.5], [0.0, 5.943, 5.5], [-3.962, 5.943, 5.5], [-7.924, 9.905, 5.5], [0.0, 1.981, 5.5], [-5.943, 7.924, 5.5], [-1.981, 3.962, 5.5], [-5.943, 3.962, 5.5], [-9.905, 7.924, 5.5], [1.981, 3.962, 5.5], [-7.245, 13.291, 18.876], [-5.281, 15.252, 18.879], [-7.913, 15.922, 18.903], [-9.896, 13.938, 18.837], [-10.539, 16.598, 18.875], [-8.59, 18.547, 18.878], [-13.2, 17.242, 18.858], [-11.213, 19.221, 18.896], [-13.849, 19.889, 18.878], [-15.844, 17.892, 18.879], [-16.499, 20.543, 18.889], [-14.513, 22.52, 18.865], [-6.794, 14.804, 20.93], [-8.782, 12.832, 20.902], [-7.442, 17.462, 20.917], [-9.452, 15.453, 20.914], [-10.095, 18.104, 20.931], [-12.082, 16.132, 20.903], [-12.747, 18.762, 20.918], [-14.714, 16.795, 20.92], [-13.4, 21.411, 20.918], [-15.382, 19.43, 20.917], [-16.035, 22.078, 20.919], [-18.031, 20.083, 20.918], [-7.249, 13.277, 23.059], [-5.268, 15.258, 23.059], [-7.91, 15.919, 23.059], [-9.891, 13.938, 23.059], [-10.551, 16.579, 23.059], [-8.57, 18.56, 23.059], [-13.192, 17.239, 23.059], [-11.211, 19.22, 23.059], [-13.853, 19.881, 23.059], [-15.834, 17.9, 23.059], [-16.494, 20.541, 23.059], [-14.513, 22.522, 23.059], [-6.809, 14.818, 25.187], [-8.79, 12.837, 25.187], [-7.47, 17.459, 25.187], [-9.45, 15.478, 25.187], [-10.111, 18.12, 25.187], [-12.092, 16.139, 25.187], [-12.752, 18.78, 25.187], [-14.733, 16.799, 25.187], [-13.413, 21.422, 25.187], [-15.394, 19.44, 25.187], [-16.054, 22.082, 25.187], [-18.035, 20.101, 25.187]]}, "structure_relaxed_by_DFT": {"cell_angstrom": [[3.962, 3.962, 0.0], [-11.886, 7.924, 0.0], [0.0, 0.0, 30.687]], "elements": ["K", "K", "K", "K", "K", "F", "F", "F", "F", "F", "Mg", "Mg", "Mg", "Mg", "Mg", "F", "F", "F", "F", "F", "F", "F", "F", "F", "F", "K", "K", "K", "K", "K", "F", "F", "F", "F", "F", "Mg", "Mg", "Mg", "Mg", "Mg", "F", "F", "F", "F", "F", "F", "F", "F", "F", "F", "K", "K", "K", "K", "K", "F", "F", "F", "F", "F", "Mg", "Mg", "Mg", "Mg", "Mg", "F", "F", "F", "F", "F", "F", "F", "F", "F", "F", "Ru", "Ru", "Ru", "Ru", "Ru", "Ru", "Ru", "Ru", "Ru", "Ru", "Ru", "Ru", "Ru", "Ru", "Ru", "Ru", "Ru", "Ru", "Ru", "Ru", "Ru", "Ru", "Ru", "Ru", "Ru", "Ru", "Ru", "Ru", "Ru", "Ru", "Ru", "Ru", "Ru", "Ru", "Ru", "Ru", "Ru", "Ru", "Ru", "Ru", "Ru", "Ru", "Ru", "Ru", "Ru", "Ru", "Ru", "Ru"], "positions_angstrom": [[-7.929, 7.929, 15.348], [-3.962, 3.962, 15.35], [-3.957, 7.919, 15.35], [-11.886, 7.924, 15.35], [-0.002, 3.962, 15.36], [-5.917, 5.921, 15.491], [-1.98, 1.989, 15.525], [-1.981, 5.934, 15.474], [-5.965, 9.93, 15.484], [1.975, 1.98, 15.475], [-5.94, 5.94, 13.507], [-1.981, 1.982, 13.516], [-1.979, 5.94, 13.501], [-5.946, 9.908, 13.504], [1.978, 1.983, 13.502], [-7.923, 5.943, 13.487], [0.004, 5.942, 13.482], [-3.96, 5.942, 13.465], [-7.927, 9.906, 13.465], [-0.005, 1.983, 13.481], [-5.943, 7.924, 13.487], [-1.98, 3.958, 13.478], [-1.98, 7.922, 13.468], [-9.906, 7.926, 13.463], [1.979, 3.967, 13.485], [-7.924, 7.924, 11.494], [-3.96, 3.96, 11.493], [-3.962, 7.924, 11.494], [-0.002, 0.002, 11.493], [-0.0, 3.962, 11.494], [-5.947, 5.946, 11.512], [-1.982, 1.98, 11.515], [-1.976, 5.939, 11.51], [-5.939, 9.901, 11.511], [1.976, 1.987, 11.51], [-5.943, 5.943, 9.528], [-1.981, 1.981, 9.528], [-1.981, 5.943, 9.528], [-5.943, 9.905, 9.528], [1.981, 1.981, 9.528], [-7.924, 5.943, 9.528], [0.0, 5.943, 9.528], [-3.962, 5.943, 9.528], [-7.924, 9.905, 9.528], [0.0, 1.981, 9.528], [-5.943, 7.924, 9.528], [-1.981, 3.962, 9.528], [-5.943, 3.962, 9.528], [-9.905, 7.924, 9.528], [1.981, 3.962, 9.528], [-7.924, 7.924, 7.5], [-3.962, 3.962, 7.5], [-3.962, 7.924, 7.5], [0.0, 0.0, 7.5], [0.0, 3.962, 7.5], [-5.943, 5.943, 7.549], [-1.981, 1.981, 7.549], [-1.981, 5.943, 7.549], [-5.943, 9.905, 7.549], [-9.905, 9.905, 7.549], [-5.943, 5.943, 5.614], [-1.981, 1.981, 5.614], [-1.981, 5.943, 5.614], [-5.943, 9.905, 5.614], [-9.905, 9.905, 5.614], [-7.924, 5.943, 5.5], [0.0, 5.943, 5.5], [-3.962, 5.943, 5.5], [-7.924, 9.905, 5.5], [0.0, 1.981, 5.5], [-5.943, 7.924, 5.5], [-1.981, 3.962, 5.5], [-5.943, 3.962, 5.5], [-9.905, 7.924, 5.5], [1.981, 3.962, 5.5], [-7.227, 13.299, 18.571], [-5.292, 15.236, 18.575], [-7.91, 15.92, 18.602], [-9.891, 13.93, 18.518], [-10.528, 16.61, 18.569], [-8.602, 18.536, 18.574], [-13.203, 17.245, 18.55], [-11.212, 19.219, 18.596], [-13.85, 19.888, 18.582], [-15.842, 17.894, 18.583], [-16.495, 20.542, 18.59], [-14.506, 22.508, 18.556], [-6.798, 14.803, 20.611], [-8.778, 12.825, 20.57], [-7.448, 17.453, 20.591], [-9.447, 15.454, 20.588], [-10.098, 18.103, 20.608], [-12.08, 16.126, 20.576], [-12.743, 18.761, 20.597], [-14.717, 16.787, 20.597], [-13.401, 21.407, 20.594], [-15.382, 19.426, 20.603], [-16.038, 22.072, 20.596], [-18.028, 20.081, 20.594], [-7.253, 13.276, 22.697], [-5.272, 15.257, 22.697], [-7.913, 15.917, 22.697], [-9.894, 13.936, 22.697], [-10.555, 16.578, 22.697], [-8.574, 18.559, 22.697], [-13.196, 17.238, 22.697], [-11.215, 19.219, 22.697], [-13.856, 19.879, 22.697], [-15.838, 17.898, 22.697], [-16.498, 20.54, 22.697], [-14.517, 22.521, 22.697], [-6.813, 14.817, 24.824], [-8.794, 12.836, 24.824], [-7.473, 17.458, 24.824], [-9.454, 15.477, 24.824], [-10.114, 18.118, 24.824], [-12.096, 16.137, 24.824], [-12.756, 18.779, 24.824], [-14.737, 16.798, 24.824], [-13.416, 21.42, 24.824], [-15.397, 19.439, 24.824], [-16.058, 22.08, 24.824], [-18.039, 20.1, 24.824]]}, "run_times": ["search of a film's placings with PET-MAD (123 atoms): 85 s on 16 vCPUs (AMD EPYC).", "r²SCAN+rVV10 relaxation of a slab, 5 runs (48 to 123 atoms): 44 to 270 s each on 16 vCPUs (AMD EPYC).", "r²SCAN+rVV10 relaxation of a joined cell (123 atoms): 410 s on 16 vCPUs (AMD EPYC).", "r²SCAN+rVV10 relaxation of a bare slab, 2 runs (75 atoms): 91 to 136 s each on 16 vCPUs (AMD EPYC, Intel Xeon).", "r²SCAN+rVV10 relaxation of a bare film in the DFT code, 2 runs (48 atoms): 116 to 146 s each on 16 vCPUs (AMD EPYC).", "r²SCAN+rVV10 single point of a crystal (5 atoms): 4 s on 16 vCPUs (AMD EPYC).", "HSE06 single point of a crystal (5 atoms): 10 s on 16 vCPUs (AMD EPYC).", "r²SCAN+rVV10 single point of a joined cell (123 atoms): 107 s on 16 vCPUs (AMD EPYC)."]}